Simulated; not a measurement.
{"formula": "MgS", "space_group": "Fm-3m", "property": "the elastic constants, and the bulk, shear and Young's moduli", "method": {"name": "small strains, starting from the crystal as relaxed in AM05", "program": "VASP 6.6.1", "run_in": "AM05", "as_run": ["VASP strained the relaxed crystal, in AM05."], "in_general": "The cell is strained slightly along each independent direction, its atoms are relaxed, and the elastic constants are read from the stresses, in the ground state's own method and magnetic order. The moduli are Hill's means for a dense polycrystal at 0 K. They say how a perfect crystal gives at first, and nothing of when it yields or breaks. Our DFT code, VASP or ABINIT gives the forces and stresses, and our own scripts fit the constants to them. Outside our DFT code they also relax the atoms, and they correct VASP's stress for its cutoff."}, "notes": ["VASP strained the relaxed crystal, in AM05."], "structure": {"cell": {"a": 5.193}, "sites": [["Mg", "4a", 0, 0, 0], ["S", "4b", 0.5, 0.5, 0.5]], "relaxed_in": "AM05", "starting_structure": "a measured one from the Crystallography Open Database"}, "values": {"bulk_modulus_in_GPa": 76, "shear_modulus_in_GPa": 54, "Young's_modulus_in_GPa": 131}, "notes_on_the_results": {"notes": ["Elastic constants in GPa (atoms relaxed under strains of about 1%): C₁₁ = 149, C₁₂ = 40.4, C₄₄ = 54.2.", "A polycrystal, by Hill's mean: bulk modulus 76.4 GPa, shear modulus 54.1 GPa, Young's modulus 131 GPa, Poisson's ratio 0.21."]}, "run_times": {"this_calculation": ["The learned potential PET-OMat, finite-difference Hessian to precondition DFT's relaxation, 2 runs (2 atoms): 1 s each on 4 vCPUs (AMD EPYC).", "VASP, AM05 relaxation in a fixed cell for the elastic constants, 2 runs (2 atoms, 8×8×8 k-mesh, 1 step): 8 to 12 s each on 16 vCPUs (AMD EPYC).", "Together these used 5.5 vCPU-minutes."]}}